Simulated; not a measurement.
{"formula": "CrTa2O6", "space_group": "P-1", "property": "effective masses", "method": {"name": "r²SCAN+U without spin–orbit coupling or phonons, as the bare bands' conductivity masses, averaged over each edge's carriers at 300 K", "program": "The DFT code and BoltzTraP2 26.3.1", "known_error": "We have no test on magnets, whose masses depend strongly on the functional and the U."}, "notes": ["A carrier's mass is the harmonic mean over directions.", "The distance to the next band is the least at one k-point, among the states within 0.1 eV of the edge.", "A density-of-states mass is that of one band with both spins which would hold as many carriers.", "The moments are held in their order, which a real crystal may have lost at 300 K. Another order, even of nearly the same energy, can halve or double a heavy mass.", "These masses can depend strongly on the U, and with the same U two codes differed by a quarter in one of our tests. Real carriers in such a crystal may hop as small polarons, which are left out.", "Coordinates of k are in the reciprocal axes of the conventional cell.", "The remaining notes are on the crystal's structure and ground state.", "In our tests on oxides, the gap in r²SCAN with a U missed measured ones by 0.5 eV on average, and was about as often too wide as too narrow.", "r²SCAN+U can choose the wrong magnetic order, or give one to a crystal that really has none."], "caution": "Some of these results are doubtful; see the notes after them.", "structure": {"cell": {"a": 4.75, "b": 9.509, "c": 10.359, "alpha": 116.9, "beta": 90.69, "gamma": 90.25}, "sites": [["Cr", "1a", 0, 0, 0], ["Cr", "1c", 0, 0.5, 0], ["Cr", "1f", 0.5, 0, 0.5], ["Cr", "1h", 0.5, 0.5, 0.5], ["Ta", "2i", -0.0024, 0.3409, 0.6704], ["Ta", "2i", 0.0045, 0.1622, 0.3349], ["Ta", "2i", 0.5009, 0.8304, 0.1673], ["Ta", "2i", 0.4956, 0.6736, 0.8333], ["O", "2i", 0.1892, 0.3461, 0.5016], ["O", "2i", 0.1904, 0.8423, 0.4974], ["O", "2i", 0.1928, 0.5214, 0.8286], ["O", "2i", 0.2009, 0.6815, 0.1714], ["O", "2i", 0.2082, 0.0163, 0.8149], ["O", "2i", 0.2125, 0.1842, 0.1772], ["O", "2i", 0.2797, 0.6986, 0.6831], ["O", "2i", 0.2925, 0.2053, 0.6851], ["O", "2i", 0.2973, 0.0086, 0.3281], ["O", "2i", 0.3024, 0.8492, 0.0013], ["O", "2i", 0.3084, 0.5087, 0.3248], ["O", "2i", 0.3192, 0.3404, 1.0004]], "relaxed_in": "r²SCAN+U (U = 1 eV on Cr)", "starting_structure": "a calculated one from the Materials Project"}, "values": {"electron_mass_mₑ": 1.7, "electron_masses_by_direction_mₑ": {"at 22° from [110]": 1.3, "at 9° from the normal to the ab plane": 1.4, "at 17° from [1−10]": 3.5}, "electron_density_of_states_mass_mₑ": 2.7, "effective_density_of_conduction_states_at_300_K_per_cm3": 1.1e+20, "conduction_bottom_at": "near k = (0.04, 0.21, −0.11)", "distance_to_the_next_conduction_band_of_its_spin_eV": 0.02, "distance_to_the_conduction_bottom_of_the_other_spin_eV": 0.01, "hole_mass_mₑ": 2.6, "hole_masses_by_direction_mₑ": {"at 20° from [1−10]": 1.3, "at 16° from [110]": 3.0, "normal to the ab plane": 30}, "hole_density_of_states_mass_mₑ": 5.1, "effective_density_of_valence_states_at_300_K_per_cm3": 2.9e+20, "valence_top_at": "zone-boundary point k = (0.5, 0, 0)", "distance_to_the_next_valence_band_of_its_spin_eV": 0.09, "distance_to_the_valence_top_of_the_other_spin_eV": 0.02}, "ground_state": {"method": "r²SCAN+U", "program": "dft", "energy_above_hull_meV_per_atom": 22, "magnetic_order": "ferrimagnetic"}, "notes_on_the_results": {"notes": ["HSE06 puts the conduction bottom near k = (0.01, 0.43, −0.17), so the electrons' masses may differ from these.", "HSE06 puts the valence top at zone-boundary point k = (0, 0.5, −0.5), so the holes' masses may differ from these.", "The gap of these bands, 0.40 eV, is well under HSE06's, 1.17, but HSE06 can overstate the gaps of such compounds, so either may be the nearer.", "The real crystal may be a metal, without these band edges.", "The remaining notes are on the crystal's structure and ground state.", "The lowest calculated mixture of competing phases rests on the fitted energy of Cr, with which that metal's compounds are usually off by 0.1 eV for each of its atoms, and seldom by over 0.3. Alloys and other metal-rich compounds of Cr are left out in r²SCAN+U, and one of them might lower the mixture."]}, "run_times": {"this_property": ["r²SCAN+U single point with band energies, 6 runs (36 atoms, 112 k-points, spin-polarised): from 55 s (bands at 2 k-points) to 4.8 min (bands at 320 k-points) on 16 vCPUs (Intel Xeon), summing to 18 min.", "BoltzTraP2, band interpolation and Boltzmann transport (36 atoms, 12 bands, 585 irreducible k-points): 8 s on 4 vCPUs (Intel Xeon).", "Together these used 4.8 vCPU-hours."]}}